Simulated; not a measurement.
{"step": "Ni(cyclo[C(CHCH3)CHCHCHCH])(EtCp)* → Ni(EtCp)* + cyclo[C(CHCH3)CHCHCHCH]*", "abbreviations": {"EtCp": "ethylcyclopentadienyl, C7H9"}, "face": "NiSi₂(111)", "about": "Part of a network of reactions for the thermal atomic layer deposition of NiSi2 on itself. The slab was cut from the crystal at rev-vdW-DF2's lattice (a = 5.437 Å), and is 10.9 Å thick, with its lowest 50% of atoms held and Si outermost. In rev-vdW-DF2 it had the lowest surface energy of 18 endings of 9 low-index faces that aren't polar, each in its smallest cell, at chemical potentials midway between those of the film's equilibria with its two neighbouring solids. In rev-vdW-DF2's tests of this slab with Cl, CO and an adatom, a finer k-mesh than the energies' moved an energy of adsorption by up to 0.02 eV (2.5%), a wider cell (where the site was the same) by 0.009 eV (1.1%), and more held layers by 0.01 eV (1.2%), where the percentages are of those energies' mean size.", "method": "Plane-wave PAW DFT in our DFT code. rev-vdW-DF2 made the structures and vibrations, from starts that learned potentials proposed, and r²SCAN+rVV10, optB88-vdW and RPBE are single points on those structures. optB88-vdW is close kin to rev-vdW-DF2, so their agreement shows little, and RPBE has no dispersion, so it binds large fragments too weakly. A star marks what is adsorbed. Each fragment is alone in its cell on a clean face, where a film that grows is crowded and rough. Energies are electronic, with no zero-point energy unless they say so. The slab is Ni48Si96, with its lowest 72 atoms held, in a cell of 1.54 nm² by 30 Å, with a dipole correction. Its k-mesh is 2×2 shifted for structures and 2×2 shifted for energies, which are extrapolated from a Gaussian smearing of 0.2 eV. Each energy had a search for lower electronic states. rev-vdW-DF2's also tested for a magnet, and the other methods have spin only where it found one. Wavenumbers are with the slab held still, so by the reduced mass the stretch of a bond to one of its atoms is too low, by up to about half where that atom is much the lighter. Reactants and products are each at their lowest found, and apart, from runs that aren't among those timed here. Atoms count as bonded within 1.22 times the sum of their covalent radii plus 0.1 Å, and hollows of different stacking aren't told apart.", "search": "The learned potential PET-MAD began 32 scans, and refined the lowest, which it also tried at 24 other places. Another learned potential climbed from 32 copies of the lowest tops. A second search began from a low pose of Ni(cyclo[C(CHCH3)CHCHCHCH])(EtCp)* that DFT had relaxed. DFT tried 5 of the lowest paths, and a lower one may exist. Moves between sites and conformers are taken to be faster than the step. One calculator jumped between all these structures, which is the likely cause of any warning on its trajectory's energy.", "known_errors": ["Against 15 barriers of small molecules on Ru, Rh, Ir and NiAl, derived from measurements (three are those of functionals that match molecular beams, one of them RPBE), the mean absolute error was 0.41 eV (46% of the mean size) in rev-vdW-DF2, 0.50 (55%) in r²SCAN+rVV10, 0.35 (39%) in optB88-vdW and 0.16 (18%) in RPBE. On average rev-vdW-DF2 put the 7 from the gas 0.56 eV (77%) too low, the 5 splittings on the surface 0.29 eV (31%) too low and the 3 recombinations 0.28 eV (22%) too high. In rev-vdW-DF2, 29 differences between them of over 0.2 eV (0.87 on average) were 58% off, and 86% had the right sign. So rev-vdW-DF2 missed our pass mark (0.2 eV and 25%, with differences under 50% off and 85% right in sign). RPBE met it. Trends between faces are barely tested. No measured case had a halogen, a precursor or a large ligand, or was on Mo or a silicide.", "In all 26 whole reactions that were checked against tabulated enthalpies (of metal halides, carbonyls and RuO₄), all four methods put the way from the gaseous precursor to the film too far uphill, by a mean 1.6 to 1.9 eV a molecule (47% to 57% of the mean size). Their spread doesn't show this error, and how it's shared among the steps is unknown.", "A random 162 steps were searched again on PET-MAD alone, about three times as hard and from another seed. In rev-vdW-DF2 its top was over 0.1 eV lower (about 14% of a typical barrier) in 24, and that much higher in 11. Only 10 of the lower ones were converged saddles that lead to the products, and those were at most 0.5 eV lower.", "As a test of the program alone, VASP made r²SCAN+rVV10 single points on the same structures for 1099 steps of smaller fragments without spin. Its barriers differed from our DFT code's by a mean 0.004 eV (0.6% of their mean size), and by at most 0.03."], "outcome": "The top is a saddle that was converged on DFT's forces, with a negative curvature along its mode. DFT relaxations from its two sides gave the structures before and after it. Those could stop at 0.05 eV/Å, so either may be a shelf and no true minimum.", "top_above_the_reactants_eV": {"rev-vdW-DF2": 0.05, "r²SCAN+rVV10": 0.05, "optB88-vdW": 0.04, "RPBE": 0.02, "range": "0.03 eV, of values near zero (0.01 eV without RPBE)"}, "reaction_energy_eV": {"rev-vdW-DF2": -0.72, "r²SCAN+rVV10": -0.71, "optB88-vdW": -0.6, "RPBE": -0.84, "range": "0.24 eV, 33% of their mean size (0.12 eV without RPBE)", "signs": "agree"}, "rates": {"about": "By transition-state theory, at kT/h over the highest in free energy of the top and the two sides, with no tunnelling, diffusion or count of equivalent paths. Where two fragments meet, a constant is per site, and is to be multiplied by both coverages. The adsorbate's atoms vibrate harmonically on a rigid slab, with imaginary modes and those under 50 cm⁻¹ raised to that, which understates the entropy of what is loosely bound.", "°C": [200, 300, 400], "forward": {"rev-vdW-DF2_zero_point_change_to_the_top_eV": 0.0, "rev-vdW-DF2_prefactor_over_the_top_at_300_°C_per_s": "3.2e+12", "log10_rate_constant_per_s": {"rev-vdW-DF2": [12.0, 12.1, 12.2], "r²SCAN+rVV10": [12.0, 12.1, 12.2], "optB88-vdW": [12.1, 12.2, 12.2], "RPBE": [12.4, 12.4, 12.4], "range": [0.4, 0.3, 0.2], "range_without_RPBE": [0.1, 0.1, 0.0]}}, "backward": {"rev-vdW-DF2_zero_point_change_to_the_top_eV": -0.01, "rev-vdW-DF2_prefactor_over_the_top_at_300_°C_per_s": "7.6e+12", "log10_rate_constant_per_s": {"rev-vdW-DF2": [4.7, 6.1, 7.1], "r²SCAN+rVV10": [4.8, 6.2, 7.2], "optB88-vdW": [6.2, 7.3, 8.2], "RPBE": [3.9, 5.5, 6.6], "range": [2.3, 1.8, 1.6], "range_without_RPBE": [1.5, 1.2, 1.1]}}}, "in_rev-vdW-DF2": {"apart": {"Ni(cyclo[C(CHCH3)CHCHCHCH])(EtCp)*": "Ni to 1 Ni and 2 Si; C to 1 Si (×3)", "Ni(EtCp)*": "Ni to 3 Ni and 4 Si; C to 1 Si", "cyclo[C(CHCH3)CHCHCHCH]*": "C to 1 Si (×3)"}, "along_the_path": {"before": {"eV_against_the_top_on_the_structures_mesh": -0.05, "parting_Ni1–C29_Å": 2.29, "bonded": "Ni to 1 Ni and 2 Si; C to 1 Si (×3)"}, "top": {"eV_against_the_top_on_the_structures_mesh": 0.0, "parting_Ni1–C29_Å": 2.87, "bonded": "Ni to 1 Ni and 2 Si; C to 1 Si (×3)"}, "after": {"eV_against_the_top_on_the_structures_mesh": -0.58, "parting_Ni1–C29_Å": 3.92, "bonded": "Ni to 3 Ni and 4 Si; C to 1 Si (×3)"}}, "at_the_top": {"bonds_to_the_slab_Å": {"Ni1–Si(s)": [2.26, 2.35], "Ni1–Ni(s)": [2.56], "C14–Si(s)": [1.95], "C22–Si(s)": [1.97], "C25–Si(s)": [1.98]}, "own_bonds_Å": {"C2–C6": 1.53, "C6–C9": 1.5, "Ni1–C10": 2.13, "C9–C10": 1.47, "Ni1–C12": 2.08, "C10–C12": 1.41, "C12–C14": 1.5, "C9–C16": 1.36, "C14–C16": 1.49, "C18–C22": 1.53, "C22–C24": 1.49, "C24–C25": 1.5, "C25–C27": 1.48, "C27–C29": 1.37, "C24–C31": 1.38, "C29–C31": 1.45}, "bader_charge_e": -1.69, "bader_charges_e": {"Ni1": 0.08, "C2": 0.03, "C6": 0.07, "C9": -0.01, "C10": -0.12, "C12": -0.12, "C14": -0.56, "C16": -0.06, "C18": 0.02, "C22": -0.53, "C24": -0.04, "C25": -0.54, "C27": -0.06, "C29": -0.06, "C31": -0.06}, "work_function_eV": {"clean": 4.74, "with_it": 4.19}, "d_band_centre_of_the_bonded_atoms_when_clean_eV": -2.66, "largest_move_of_a_slab_atom_Å": 0.21, "wavenumbers_cm-1": "32i 48 60 67 77 90 94 106 130 152 169 199 202 210 223 235 245 261 278 308 319 357 416 432 494 574 583 630 634 644 666 712 742 762 779 795 809 824 835 870 878 904 909 918 932 952 967 980 985 988 1016 1032 1042 1048 1055 1086 1091 1126 1172 1192 1209 1214 1235 1247 1285 1304 1338 1351 1353 1356 1373 1422 1429 1435 1439 1441 1444 1514 1560 2887 2908 2921 2924 2928 2957 2967 2985 2990 2995 3004 3088 3091 3113 3117 3122 3163", "structure_Å": "Ni1 0.00 0.00 1.40; C2 -2.83 -2.35 3.30; H3 -2.99 -2.61 2.24; H4 -2.77 -1.25 3.36; H5 -3.72 -2.68 3.86; C6 -1.57 -3.02 3.84; H7 -1.48 -2.79 4.92; H8 -1.66 -4.12 3.76; C9 -0.31 -2.59 3.15; C10 0.19 -1.21 3.15; H11 -0.11 -0.49 3.91; C12 1.39 -1.16 2.42; H13 2.20 -0.45 2.58; C14 1.67 -2.55 1.91; H15 2.70 -2.90 2.13; C16 0.58 -3.37 2.48; H17 0.48 -4.45 2.31; C18 2.31 4.85 2.79; H19 2.96 5.71 2.56; H20 2.90 3.94 2.59; H21 2.08 4.87 3.87; C22 1.04 4.88 1.95; H23 0.53 5.86 2.08; C24 0.07 3.78 2.26; C25 -1.38 3.74 1.91; H26 -1.94 4.69 1.95; C27 -1.94 2.61 2.68; H28 -2.99 2.34 2.69; C29 -0.91 1.96 3.30; H30 -1.02 1.12 3.97; C31 0.33 2.67 3.04; H32 1.29 2.41 3.47; Ni(s) -0.63 1.25 -0.75; Si(s) 1.56 1.21 0.12; Si(s) -1.71 -0.69 0.10; Si(s) 1.62 -2.60 -0.03; Si(s) 1.52 5.02 0.04; Si(s) -1.66 3.22 0.02"}}, "notes": ["Whatever has over nine atoms other than H is in a wider cell than the rest. Each energy is taken against its own cell's clean slab."], "run_times": ["a search for a fragment's poses with the learned potential PET-MAD (176 atoms): 1,610 s on 16 vCPUs (AMD EPYC).", "a search for a step's saddles with the learned potential PET-MAD, 2 runs (176 atoms): 3,936 to 5,761 s each on 16 vCPUs (AMD EPYC, AMD EPYC 9755).", "rev-vdW-DF2 search for a saddle and its ends in our DFT code, with the learned potential PET-MAD choosing the steps, 3 runs (176 atoms): 1,978 to 4,913 s each on 16 vCPUs (AMD EPYC, AMD EPYC 9755).", "rev-vdW-DF2 relaxation of a slab in our DFT code (144 atoms): 56 s on 16 vCPUs (AMD EPYC).", "rev-vdW-DF2 single point on a slab in our DFT code, with a search for lower electronic states, 3 runs (144 to 176 atoms): 43 to 1,691 s each on 16 vCPUs (AMD EPYC, AMD EPYC 9755).", "r²SCAN+rVV10 single point on a slab in our DFT code, with a search for lower electronic states, 2 runs (144 to 176 atoms): 229 to 801 s each on 16 vCPUs (AMD EPYC, AMD EPYC 9755).", "optB88-vdW single point on a slab in our DFT code, with a search for lower electronic states, 2 runs (144 to 176 atoms): 49 to 228 s each on 16 vCPUs (AMD EPYC, AMD EPYC 9755).", "RPBE single point on a slab in our DFT code, with a search for lower electronic states, 2 runs (144 to 176 atoms): 35 to 133 s each on 16 vCPUs (AMD EPYC, AMD EPYC 9755).", "searches for saddles and their ends with a learned potential, and not DFT (176 atoms): 48 s on one shared H100.", "rev-vdW-DF2 force constants of an adsorbate by finite differences in our DFT code, 6 runs (176 atoms): 1,341 to 3,113 s each on 16 vCPUs (AMD EPYC 9755, Intel Xeon 6975P-C)."]}